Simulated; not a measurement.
{"material": "amorphous SiO₂/largely crystalline HfO₂ with an oxide layer of 50% Mo and 50% Pr", "family": "dipole layers between amorphous silica and largely crystalline hafnia", "design": {"dopant": "Pr", "codopant": "Mo", "share": 50}, "added_cations_1e14_per_cm2": {"Mo": 3.63, "Pr": 3.63}, "method": "Learned potentials made this structure. NEP89 quenched the two films, and PET-MAD relaxed them, and then, with every mass set to 25 u, melted the middle of the stack at 5000 K, held it at 3200 K for 4.5 ps, cooled it to 1400 K in 9 ps and then to 100 K, and relaxed it. r²SCAN in our DFT code at 500 eV (PAW, Γ point, dipole correction) then relaxed it for up to 12 steps, towards 0.12 eV/Å. Atoms tagged 0 stayed where the potentials put them, and those tagged 2 moved as one body. The undoped stacks' and crystalline oxides' values were calculated beforehand in our DFT code, with the same PAW files. A threshold shift is the vacuum step of a blank, which is the same stack with a layer of HfO₂, less this stack's. The learned potential is poor for open 4f shells, so it melted La in place of Pr, and only the DFT relaxation tells the two apart. There Pr is trivalent, with its 4f electrons held in the core, so their levels are left out of the gap.", "check_against_measurements": "This method missed its check: for six elements, differences between mean shifts were 0.32 V off, where 0.25 was allowed and predicting no change gives 0.44. That supports a large change's direction, and not its size. The other quantities are unchecked. No measured shift was compared for Mo. No measured shift was compared for Pr.", "limits": "There is no silicon channel, gate metal or fixed charge, and the layer was put at the interface by hand. The potentials have no explicit long-range electrostatics. PET-MAD's energies favour large dipoles more than r²SCAN's do, so it probably exaggerates differences between layers. The slab's free faces can set its gap. The melt's height is fixed by an assumed volume for each oxide, which the added thickness mostly repeats.", "note": "This is one small glass. Its step scatters from glass to glass by 0.6 to 1.2 V, depending on the layer, so only the mean of many is a prediction. A state's shares are as our DFT code divides it among the atoms, and another division would give other shares.", "caution": "Some of these results are doubtful; see the notes after them.", "zero_of_the_shifts": "The blank only adds HfO₂ to HfO₂, which should shift nothing, yet its vacuum step lies 0.26 ± 0.05 V from that of the stack with no layer, for an unknown cause. So the zero of these shifts is unsure by about that much, and those from the blank were mostly more negative than the measured ones.", "threshold_shift_of_all_cells_V": {"mean": -0.447, "standard_error": 0.077, "cells": 127, "mean_from_the_stack_with_no_layer": -0.185}, "r2SCAN": {"vacuum_step_hafnia_less_silica_eV": -1.603, "slab_gap_eV": 2.464, "highest_filled_state_shares": {"O": 0.95, "Si": 0.03, "Hf": 0.0, "Mo": 0.0, "Pr": 0.02}, "lowest_empty_state_shares": {"O": 0.37, "Si": 0.01, "Hf": 0.03, "Mo": 0.58, "Pr": 0.01}, "threshold_shift_V": -0.255, "largest_force_left_eV_per_angstrom": 0.351, "dopants": {"Mo": {"effective_coordination_number": 4.01, "oxygen_bond_angstrom": 1.801, "share_of_its_oxygens_on_Si": 0.22, "share_of_its_oxygens_on_Hf": 0.22}, "Pr": {"effective_coordination_number": 5.37, "oxygen_bond_angstrom": 2.419, "share_of_its_oxygens_on_Si": 0.3, "share_of_its_oxygens_on_Hf": 0.4}}, "Si_O_Si_bridges": 43, "oxygens_on_one_Si": 10, "O_O_bonds": 0}, "structure_from_the_learned_potentials": {"cell_angstrom": [10.5, 10.5, 30.0], "elements": "O O Si O Si O O O O O Si Si O O O O O O O Si O O Si O O O O O Si O O O O Si O Si O Si O O Si O O O Si O O O Si O Si Si Si Si Si O O O O O O O O O Si Si Si Si O Si O Si Hf O O O Hf Hf O O O O O O Hf Hf O O O O O O O O O O O O O O O Hf Hf O O Hf Hf O O Hf Hf O O O Hf O O Hf Hf Hf O Hf O O O O O Hf O O Hf Hf O Hf O O O O Hf Hf O O Hf Hf O Mo Mo O Pr Pr O O O O O O O Mo O Mo Pr O O O O O O O O Pr", "tags": "00010011011110000011101100110101000001010110010010111111110011111000000011221221212122212111122122222211211112222122112211212112221121111212111211111111111111111111111111", "positions_angstrom": [[3.497, 2.172, 6.211], [4.709, 10.22, 8.538], [0.591, 2.062, 8.572], [7.533, 2.588, 9.437], [2.102, 1.363, 6.221], [1.678, 7.81, 5.113], [0.716, 2.334, 10.142], [9.649, 4.156, 11.991], [9.574, 1.588, 8.229], [8.771, 0.293, 10.323], [6.792, 4.019, 9.706], [8.88, 5.462, 11.505], [5.415, 3.661, 10.481], [1.025, 2.388, 5.555], [9.637, 4.157, 6.304], [4.038, 8.484, 5.765], [7.383, 0.137, 8.18], [5.687, 0.768, 6.371], [6.866, 8.263, 13.912], [6.799, 3.742, 17.371], [9.808, 6.31, 10.455], [10.448, 8.305, 8.846], [4.639, 2.295, 10.077], [7.581, 5.004, 10.684], [1.365, 6.654, 7.493], [8.922, 6.267, 7.924], [8.14, 8.191, 9.795], [2.479, 8.228, 9.665], [2.509, 8.99, 5.871], [9.044, 8.825, 12.27], [2.26, 10.498, 5.346], [3.141, 2.318, 10.594], [4.19, 7.248, 8.141], [8.236, 1.189, 9.048], [9.948, 6.637, 5.578], [6.011, 10.142, 7.512], [7.526, 5.428, 5.884], [4.01, 8.682, 9.172], [5.747, 3.474, 6.285], [4.445, 7.35, 13.189], [4.978, 2.168, 6.825], [8.415, 6.374, 12.772], [7.851, 0.172, 17.579], [4.911, 2.234, 8.468], [9.001, 5.64, 6.432], [2.509, 0.316, 14.903], [5.216, 6.1, 6.245], [1.629, 1.094, 7.769], [0.193, 3.801, 13.206], [0.963, 3.523, 7.932], [5.221, 8.534, 13.873], [9.293, 7.212, 9.198], [5.324, 10.053, 11.494], [1.818, 3.136, 11.072], [8.367, 7.86, 13.409], [4.071, 3.78, 14.7], [4.927, 8.917, 15.435], [1.299, 2.756, 12.595], [6.573, 4.87, 8.338], [2.074, 9.091, 7.423], [6.835, 9.616, 11.508], [5.257, 1.038, 10.902], [9.693, 2.984, 14.241], [7.005, 2.769, 18.694], [8.284, 9.373, 10.926], [6.244, 4.941, 6.731], [4.938, 7.596, 6.773], [1.471, 7.997, 8.419], [6.199, 8.6, 7.045], [1.042, 6.544, 5.894], [1.518, 5.007, 5.61], [0.704, 3.779, 6.33], [9.776, 9.024, 20.815], [4.723, 2.515, 20.569], [6.304, 6.432, 23.072], [9.804, 3.91, 22.882], [6.408, 3.621, 20.789], [8.053, 5.317, 23.364], [8.049, 9.196, 24.818], [7.572, 5.144, 17.439], [6.303, 3.908, 22.88], [8.084, 5.066, 21.138], [2.803, 6.432, 23.074], [9.924, 10.265, 19.279], [4.553, 5.318, 23.364], [1.052, 0.07, 23.35], [8.056, 6.757, 24.884], [8.063, 2.492, 21.002], [9.802, 1.189, 23.064], [2.339, 4.084, 16.809], [8.203, 7.811, 20.486], [1.051, 2.532, 21.12], [4.49, 5.012, 21.275], [4.55, 9.197, 24.822], [4.553, 6.757, 24.887], [9.848, 5.313, 19.288], [6.3, 9.16, 22.868], [4.551, 3.943, 24.833], [9.803, 6.435, 23.062], [4.551, 1.502, 24.879], [9.803, 9.163, 22.866], [6.304, 7.907, 24.455], [4.555, 6.294, 19.53], [4.347, 10.305, 21.143], [2.803, 9.158, 22.868], [7.916, 6.16, 19.2], [9.785, 3.722, 20.749], [1.076, 5.032, 21.215], [1.499, 8.857, 13.036], [1.052, 5.318, 23.363], [9.803, 7.905, 24.449], [1.054, 3.944, 24.835], [1.052, 1.501, 24.881], [2.852, 5.007, 19.345], [2.803, 7.906, 24.455], [2.802, 1.184, 23.063], [0.88, 7.774, 20.671], [4.316, 0.929, 19.257], [9.803, 2.651, 24.462], [6.302, 2.65, 24.46], [2.665, 2.218, 19.186], [1.01, 1.138, 19.669], [8.051, 3.943, 24.836], [0.94, 8.629, 15.787], [2.801, 3.908, 22.879], [2.961, 6.319, 15.277], [5.222, 3.705, 16.961], [4.551, 0.068, 23.348], [1.048, 6.756, 24.884], [6.302, 1.185, 23.066], [8.168, 1.04, 19.339], [2.88, 3.595, 20.772], [8.052, 1.501, 24.883], [2.817, 8.919, 20.748], [8.095, 10.286, 21.189], [6.221, 0.081, 19.524], [2.883, 7.549, 19.18], [1.051, 9.196, 24.821], [1.211, 6.174, 19.497], [8.052, 0.071, 23.349], [2.649, 10.165, 19.121], [4.631, 7.791, 20.956], [6.336, 8.959, 20.666], [2.802, 2.65, 24.458], [4.356, 6.207, 17.404], [1.111, 9.868, 14.406], [3.666, 4.852, 16.11], [1.111, 10.298, 21.252], [4.865, 1.58, 15.354], [2.436, 6.373, 12.638], [9.15, 7.944, 14.854], [6.231, 7.704, 18.91], [9.847, 1.448, 16.568], [6.196, 5.122, 19.473], [4.893, 9.98, 13.069], [0.866, 5.146, 13.723], [1.014, 6.844, 17.493], [10.096, 7.074, 16.348], [7.52, 0.595, 14.86], [8.772, 1.806, 15.327], [3.118, 8.175, 16.868], [4.647, 0.667, 17.295], [9.884, 2.32, 19.224], [8.864, 7.478, 17.604], [7.468, 2.927, 16.055], [10.165, 0.321, 14.2], [2.104, 4.711, 11.049], [4.6, 8.858, 10.658], [9.843, 5.499, 15.899], [7.041, 8.988, 16.71]]}, "structure_after_r2SCAN": {"cell_angstrom": [10.5, 10.5, 30.0], "elements": "O O Si O Si O O O O O Si Si O O O O O O O Si O O Si O O O O O Si O O O O Si O Si O Si O O Si O O O Si O O O Si O Si Si Si Si Si O O O O O O O O O Si Si Si Si O Si O Si Hf O O O Hf Hf O O O O O O Hf Hf O O O O O O O O O O O O O O O Hf Hf O O Hf Hf O O Hf Hf O O O Hf O O Hf Hf Hf O Hf O O O O O Hf O O Hf Hf O Hf O O O O Hf Hf O O Hf Hf O Mo Mo O Pr Pr O O O O O O O Mo O Mo Pr O O O O O O O O Pr", "tags": "00010011011110000011101100110101000001010110010010111111110011111000000011221221212122212111122122222211211112222122112211212112221121111212111211111111111111111111111111", "positions_angstrom": [[3.497, 2.172, 6.211], [4.709, 10.22, 8.538], [0.591, 2.062, 8.572], [7.519, 2.574, 9.421], [2.102, 1.363, 6.221], [1.678, 7.81, 5.113], [0.74, 2.295, 10.138], [9.672, 4.03, 12.025], [9.574, 1.588, 8.229], [8.787, 0.284, 10.299], [6.796, 4.008, 9.701], [8.962, 5.349, 11.482], [5.43, 3.632, 10.492], [1.025, 2.388, 5.555], [9.637, 4.157, 6.304], [4.038, 8.484, 5.765], [7.383, 0.137, 8.18], [5.687, 0.768, 6.371], [7.031, 8.158, 13.845], [6.958, 3.395, 17.042], [9.853, 6.227, 10.415], [10.448, 8.305, 8.846], [4.661, 2.263, 10.08], [7.635, 4.944, 10.673], [1.365, 6.654, 7.493], [8.922, 6.267, 7.924], [8.139, 8.146, 9.737], [2.484, 8.234, 9.657], [2.509, 8.99, 5.871], [9.144, 8.753, 12.12], [2.26, 10.498, 5.346], [3.174, 2.234, 10.62], [4.19, 7.248, 8.141], [8.236, 1.189, 9.048], [9.948, 6.637, 5.578], [6.011, 10.142, 7.512], [7.526, 5.428, 5.884], [4.013, 8.677, 9.169], [5.747, 3.474, 6.285], [4.61, 7.24, 13.043], [4.978, 2.168, 6.825], [8.521, 6.29, 12.723], [8.306, 0.492, 17.144], [4.911, 2.234, 8.468], [9.001, 5.64, 6.432], [2.741, 0.282, 14.681], [5.216, 6.1, 6.245], [1.629, 1.094, 7.769], [0.21, 3.646, 13.259], [0.963, 3.523, 7.932], [5.394, 8.377, 13.779], [9.318, 7.176, 9.199], [5.388, 10.01, 11.472], [1.847, 3.065, 11.08], [8.506, 7.798, 13.276], [4.273, 3.652, 14.331], [5.072, 8.677, 15.348], [1.352, 2.665, 12.589], [6.573, 4.87, 8.338], [2.074, 9.091, 7.423], [6.888, 9.553, 11.453], [5.313, 1.004, 10.897], [9.823, 2.738, 14.302], [7.061, 2.516, 18.467], [8.327, 9.338, 10.845], [6.244, 4.941, 6.731], [4.938, 7.596, 6.773], [1.471, 7.997, 8.419], [6.199, 8.6, 7.045], [1.042, 6.544, 5.894], [1.518, 5.007, 5.61], [0.704, 3.779, 6.33], [9.947, 8.767, 20.478], [4.919, 2.216, 20.265], [6.5, 6.147, 22.729], [10.0, 3.624, 22.54], [6.579, 3.386, 20.453], [8.25, 5.032, 23.022], [8.246, 8.911, 24.475], [7.729, 4.803, 17.172], [6.5, 3.622, 22.538], [8.272, 4.802, 20.813], [2.999, 6.146, 22.731], [10.069, 10.041, 18.97], [4.749, 5.032, 23.021], [1.248, -0.216, 23.007], [8.253, 6.472, 24.542], [8.268, 2.252, 20.692], [9.999, 0.903, 22.721], [2.569, 3.767, 16.482], [8.379, 7.559, 20.167], [1.257, 2.259, 20.719], [4.669, 4.708, 20.939], [4.747, 8.912, 24.479], [4.75, 6.471, 24.545], [10.008, 5.091, 18.966], [6.497, 8.875, 22.526], [4.748, 3.658, 24.491], [10.0, 6.149, 22.72], [4.747, 1.216, 24.536], [10.0, 8.878, 22.524], [6.5, 7.621, 24.112], [4.715, 6.023, 19.224], [4.661, 10.019, 20.732], [2.999, 8.872, 22.525], [8.066, 5.93, 18.816], [9.981, 3.511, 20.408], [1.244, 4.763, 20.885], [1.784, 8.644, 12.973], [1.248, 5.032, 23.02], [10.0, 7.62, 24.107], [1.25, 3.658, 24.492], [1.249, 1.215, 24.538], [3.002, 4.73, 19.023], [2.999, 7.621, 24.112], [2.998, 0.899, 22.72], [1.051, 7.531, 20.327], [4.572, 0.676, 18.89], [9.999, 2.365, 24.12], [6.499, 2.365, 24.118], [2.91, 1.922, 18.815], [1.202, 0.89, 19.254], [8.248, 3.658, 24.494], [1.127, 8.605, 15.678], [2.998, 3.622, 22.536], [3.076, 6.105, 15.034], [5.38, 3.409, 16.605], [4.748, -0.217, 23.006], [1.244, 6.471, 24.542], [6.499, 0.899, 22.724], [8.383, 0.886, 19.099], [3.074, 3.302, 20.42], [8.249, 1.216, 24.54], [3.012, 8.67, 20.395], [8.248, 10.031, 20.878], [6.561, -0.35, 18.957], [3.053, 7.276, 18.881], [1.248, 8.911, 24.478], [1.37, 5.924, 19.16], [8.249, -0.214, 23.006], [2.927, 9.886, 18.734], [4.792, 7.506, 20.669], [6.517, 8.658, 20.335], [2.999, 2.365, 24.116], [4.524, 5.905, 17.117], [1.335, 9.769, 14.239], [3.851, 4.625, 15.804], [1.33, 10.054, 20.872], [4.821, 1.421, 14.96], [2.524, 6.228, 12.64], [9.459, 7.921, 14.596], [6.354, 7.442, 18.609], [10.578, 0.917, 16.217], [6.376, 4.913, 19.198], [5.049, 9.911, 13.08], [0.904, 5.01, 13.724], [1.098, 6.645, 17.218], [10.15, 7.001, 16.108], [8.015, 0.121, 14.701], [9.111, 1.346, 15.386], [3.23, 7.9, 16.613], [5.064, 0.415, 16.964], [10.077, 2.121, 18.874], [8.871, 7.428, 17.326], [7.671, 2.548, 15.836], [10.455, 0.176, 13.754], [2.148, 4.63, 11.018], [4.612, 8.849, 10.65], [9.75, 5.459, 15.677], [7.015, 9.202, 16.693]]}, "notes_on_the_results": {"known_limit": "Where our DFT code holds a lanthanide's 4f shell in the core, it uses pslibrary's PAW files with an added f projector. That projector was set by agreement with VASP, so a repeat in VASP isn't wholly independent. "}, "run_times": ["melt and quench of 2 cells with the learned potential PET-MAD, 64 runs (170 atoms): 4,188 to 8,327 s each on 4 vCPUs (AMD EPYC).", "r²SCAN relaxation in our DFT code, 128 runs (170 atoms): 178 to 1,289 s each on 16 vCPUs (AMD EPYC, Intel Xeon).", "HSE06 single point in our DFT code, 4 runs (170 atoms): 519 to 1,327 s each on 16 vCPUs (AMD EPYC, Intel Xeon)."]}